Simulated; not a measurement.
{"formula": "Fe(HF2)F2", "space_group": "C2/c", "property": "magnetic ground state among collinear orders", "method": {"name": "r²SCAN+U+rVV10 (U = 2.5 eV on Fe)", "program": "dft", "known_error": "On oxides and halides with a U in our tests, it told rightly whether a magnet has a net moment or is an antiferromagnet in 158 of 184, missed measured ordered moments by 0.3 μB on average, and gave an order to 10 of 11 that really have none. Its competing phases and elements may have used any of our builds. Put on one zero, their energies agreed within 0.13 meV per atom in nine of ten, but about one magnetic run in fifty ended in another state."}, "notes": ["The moments are spins alone, and a site's is that within a sphere whose radius is about 0.4 of its atom's shortest bond.", "A label such as F2 counts that element's sites, in the structure's order.", "In our tests on five chlorides and bromides, the gap in r²SCAN with a U was up to 1.5 eV too narrow. We have tested no fluoride, whose gap may be several eV too narrow."], "caution": "Some of these results are doubtful; see the notes after them.", "values": {"magnetic_order": "antiferromagnetic", "kind_of_order_is_decided_in_this_method": true, "net_moment_μB_per_formula_unit": 0.0, "site_moments_μB": {"Fe": [4.08, -4.08], "F2": [0.06, -0.06]}, "list_of_orders": [{"order": "the ground state's order (spins opposed in all of the Fe–Fe pairs at 3.05 Å, none at 4.71 Å and half at 4.73 Å)", "energy_meV_per_magnetic_atom": -8.0}, {"order": "spins opposed in half of the Fe–Fe pairs at 3.05 Å, half at 4.71 Å and none at 4.73 Å", "energy_meV_per_magnetic_atom": -5.7}, {"order": "spins opposed in half of the Fe–Fe pairs at 3.05 Å, half at 4.71 Å and all at 4.73 Å", "energy_meV_per_magnetic_atom": -5.5}, {"order": "spins opposed in all of the Fe–Fe pairs at 3.05 Å, all at 4.71 Å and none at 4.73 Å", "energy_meV_per_magnetic_atom": -5.4}, {"order": "parallel spins", "energy_meV_per_magnetic_atom": 0}]}, "structure": {"cell": {"a": 5.161, "b": 11.52, "c": 5.044, "beta": 122.14}, "sites": [["Fe", "4e", 0, 0.0754, 0.25], ["H", "4e", 0, 0.6811, 0.25], ["F", "8f", 0.2239, 0.0527, 0.699], ["F", "8f", 0.2134, 0.3141, 0.7363]], "relaxed_in": "r²SCAN+U+rVV10 (U = 2.5 eV on Fe)", "starting_structure": "a calculated one from the Alexandria database"}, "ground_state": {"method": "r²SCAN+U+rVV10", "program": "dft", "energy_above_hull_meV_per_atom": 76}, "notes_on_the_results": {"notes": ["By their coarse meshes of k-points, the list's energies can be several meV off.", "The crystal's relaxation moved far from the starting structure.", "Spins are opposed in all of the Fe–Fe pairs at 3.06 Å. The spins form alternating (1 1 −2) layers, 2.5 Å apart.", "This is the lowest state found from 16 collinear starts. The list's distances and energies, per Fe, are from rougher runs with fewer k-points, on the structure relaxed from parallel spins. With the two compared states relaxed and with the full k-points, this state lies 9.9 meV per Fe below parallel spins. The list leaves out further states, from −5.3 up."]}}